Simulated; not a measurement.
{"formula": "NaV2Cl8", "space_group": "C2/m", "property": "relaxed structure and formation energy", "method": {"name": "r²SCAN+U+rVV10 (U = 1 eV on V)", "program": "our DFT code", "known_error": "On oxides and halides with a U in our tests, it missed measured formation enthalpies by 0.03 eV per atom and volumes by 2% on average. Its competing phases and elements may have used any of our builds. Put on one zero, their energies agreed within 0.13 meV per atom in nine of ten, but about one magnetic run in fifty ended in another state."}, "notes": ["A learned potential took the relaxation's first steps, and DFT finished it. No distortion of lower symmetry was looked for, except any that an order of spins or orbitals brings, so the crystal may be unstable against one.", "The hull is built from a list of measured and predicted phases of these elements, in the same method. Most of those were relaxed by a learned potential and then loosely by DFT, which in a few left the potential's cell as it was.", "The energies of the metals with a U, and of O₂, F₂ and Cl₂, each have a shift that is fitted to measured formation enthalpies.", "The states at the Fermi level are averaged over about 0.1 eV.", "A label such as Cl1 counts that element's sites, in the structure's order.", "The formation energy is relative to bcc Na, V's fitted energy and Cl₂'s fitted energy.", "Our list of phases has no other structure of this formula, so none was compared.", "r²SCAN+U+rVV10 can choose the wrong magnetic order, or give one to a crystal that really has none."], "caution": "Some of these results are doubtful; see the notes after them.", "structure": {"cell": {"a": 13.383, "b": 7.366, "c": 6.288, "beta": 95.58}, "sites": [["Na", "2a", 0, 0, 0], ["V", "4i", 0.1789, 0, 0.631], ["Cl", "4i", 0.1716, 0, 0.2815], ["Cl", "4i", 0.3317, 0, 0.7767], ["Cl", "8j", 0.0968, 0.2364, 0.7373]], "relaxed_in": "r²SCAN+U+rVV10 (U = 1 eV on V)", "before_relaxation": {"source": "a calculated one from the Alexandria database", "space_group": "C2/m", "cell": {"a": 12.728, "b": 9.446, "c": 6.53, "beta": 98.94}, "sites": [["Na", "2a", 0, 0, 0], ["V", "4i", 0.2007, 0, 0.6611], ["Cl", "4i", 0.1847, 0, 0.3214], ["Cl", "4i", 0.3661, 0, 0.7998], ["Cl", "8j", 0.1173, 0.1837, 0.7666]]}}, "values": {"formation_energy_eV_per_atom": -1.388, "energy_above_hull_meV_per_atom": 99, "band_gap_eV": 0.0, "states_at_fermi_level_per_eV_per_atom": 0.42, "unenhanced_sommerfeld_coefficient_mJ_per_K2_per_mol_of_atoms": 0.98, "density_g_per_cm3": 2.2, "volume_Å3_per_atom": 28.04, "magnetic_order": "ferromagnetic", "kind_of_order_is_decided_in_this_method": true, "net_moment_μB_per_formula_unit": 3.0, "dimensions_of_bonding": 1, "is_polar": false, "nearest_neighbours_Å": {"V–Cl": 2.16, "Na–Cl": 2.76}, "neighbours": {"Na": "6 Cl (2 at 2.76 and 4 at 2.80 Å) [NaCl₆ octahedron, angles 77 to 103°]", "V": "4 Cl (1 at 2.16, 1 at 2.19 and 2 at 2.20 Å) [VCl₄ tetrahedron, angles 105 to 112°]", "Cl1": "1 V at 2.19 Å and 1 Na at 2.76 Å", "Cl2": "1 V at 2.16 Å", "Cl3": "1 V at 2.20 Å and 1 Na at 2.80 Å"}, "shortest_distances_of_other_pairs_Å": {"Na–V": 3.49}, "lowest_mixture_of_other_formulas": [{"formula": "Na2VCl6", "space_group": "P2_1/c", "share_of_atoms": 0.409, "formation_energy_eV_per_atom": -1.621, "structure_is_from": "Alexandria"}, {"formula": "VCl3", "space_group": "P-1", "share_of_atoms": 0.364, "formation_energy_eV_per_atom": -1.498, "structure_is_from": "the Materials Project"}, {"formula": "VCl4", "space_group": "P2/m", "share_of_atoms": 0.227, "formation_energy_eV_per_atom": -1.225, "structure_is_by_analogy": true}], "energy_above_that_mixture_meV_per_atom": 99}, "repeats": [{"of": "relaxation and ground state", "report": ["VASP relaxed NaV₂Cl₈ again in r²SCAN+U+rVV10, from our DFT code's structure and magnetic order, with VASP's own PAW files. Our DFT code's values are in brackets.", "It has space group C2/m, with a = 13.352 Å (13.383 Å), b = 7.367 Å (7.366 Å), c = 6.282 Å (6.288 Å), β = 95.53° (95.58°), and no atom shifted by more than 0.005 Å within the cell.", "Formation energy: −1.397 eV per atom (−1.388).", "Volume: 27.96 Å³ per atom (28.04).", "Gap: 0.00 eV (0.00).", "Net moment: 3.00 μB per formula unit (3.00).", "Largest site moment: 1.32 μB (1.33).", "VASP's U acts within its atomic spheres, on other orbitals than our DFT code's, so the codes differ more than they would without a U. VASP's fitted energies for V and Cl were matched to our DFT code's results, so the formation energies agree partly by construction.", "The repeat ended in the magnetic order that it was started in.", "VASP can't search for the lowest filling of the d orbitals, so it was started from the one that our DFT code found, and kept that. Started from free atoms instead, it finds the same filling."], "run_times": {"this_calculation": ["The learned potential PET-OMat, finite-difference Hessian to precondition DFT's relaxation (11 atoms): 10 s on 4 vCPUs (AMD EPYC)."]}}], "notes_on_the_results": {"notes": ["The crystal's relaxation moved far from the starting structure.", "Through its 6 Cl, Na shares edges with 2 V, and corners with 2 V. Through its 4 Cl, V shares an edge with 1 Na, and a corner with 1 Na.", "The strongest bonds, judged by their lengths, form chains, and the shortest contact between those is Cl–Cl at 3.67 Å.", "Occupations of the d shells' natural orbitals, out of 1 for each spin, with U = 1 eV on V: V, majority 0.99, 0.69, 0.29, 0.28, 0.27 and minority 0.23, 0.22 × 2, 0.13, 0.11.", "The electrons with a U may settle in several states, and this is the lowest that a search found in this cell.", "Its Fermi level lies about 0.2 eV below a gap of about 1.4 eV, with 1 hole between them for every 11 atoms.", "The crystal comes out as a metal with its U, which suits insulators: a U favours moments, and an order of charges or orbitals that would open a gap can be missed."]}, "run_times": {"relaxation_and_ground_state": ["The learned potential PET-OMat, first guess at the structure, which DFT may not use (11 atoms): 14 s on 4 vCPUs (AMD EPYC).", "Our DFT code, r²SCAN+U+rVV10 single point, 5 runs (11 atoms): from 12 s (90 k-points, light settings) to 22 s (30 k-points, spin-polarised) on 4 vCPUs (Intel Xeon), summing to 82 s.", "Our DFT code, r²SCAN+U+rVV10 single point, 23 runs (spin-polarised, light settings): from 8 s (11 atoms, 90 k-points) to 67 s (44 atoms, 48 k-points) on 16 vCPUs (Intel Xeon), summing to 7.5 min.", "Our DFT code, r²SCAN+U+rVV10 search for the lowest filling of the orbitals, 2 runs (11 atoms, 9 k-points, spin-polarised, light settings): 32 s to 3.2 min each on 4 vCPUs (Intel Xeon).", "Our DFT code, r²SCAN+U+rVV10 relaxation, 6 runs (spin-polarised): from 23 s (11 atoms, 144 k-points, 2 steps) to 19 min (44 atoms, 96 k-points, 8 steps) on 16 vCPUs (Intel Xeon), summing to 24 min.", "Our DFT code, r²SCAN+U+rVV10 single point with band energies, 2 runs (11 atoms, 384 k-points, spin-polarised): 32 s (bands at 5 k-points) and 67 s (bands at 229 k-points) on 16 vCPUs (Intel Xeon).", "Together these used 9.2 vCPU-hours."]}}